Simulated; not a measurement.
{"guest": "Pd", "face": "CsCl-type RuSi(110)", "about": "Pd in place of Si, from the face inwards. That bears on whether it gathers at the face of a growing film of RuSi, or is buried in it. The face was cut from the crystal with a = 2.93 Å, with Ru and Si outermost.", "method": "Plane-wave PAW DFT in VASP 6.6.1, with its usual datasets at 450 eV. rev-vdW-DF2 made the structures, from the proposals of the learned potential PET-MAD. RPBE, BEEF-vdW and r²SCAN+rVV10 are single points on those, with all lengths scaled to each one's own lattice. The face is an ideal one, in a small cell with no other defect, and energies are electronic unless they say otherwise. The slab is Ru36Si36, 10.4 Å thick with its lowest 24 atoms held, in a cell of 0.73 nm² by 23.9 Å. Its k-mesh is 3×3 for structures and 4×4 shifted for energies, which are extrapolated from a Gaussian smearing of 0.2 eV, and have a dipole correction. The slab's runs have no spin, and each state was tested for a magnet from one start in rev-vdW-DF2. Against rev-vdW-DF2's, lengths are +0.6% in RPBE, +0.3% in BEEF-vdW, -0.6% in r²SCAN+rVV10. The guest is counted from solid Pd, and the atom that it replaces from solid Si, which needn't be in equilibrium with this compound.", "search": "One Si atom was replaced in each of 3 of its planes. At each site, PET-MAD relaxed 32 starts up to 1.5 Å off the site, and DFT the lowest one or two that stayed within 2.4 Å of it and left the other atoms on theirs. Any structure in which whole planes of the film had slid was set aside, even if lower, since these values are for the unfaulted film. The guest may be lower between the atoms, on top of the face, or where a neighbour has filled the site, none of which is sought here, and nor is any barrier.", "known_errors": ["Our check against measurements, mostly quoted ones, had only lone atoms in pure metals, with no halogen and only two on a lattice site. It added the interstitials' zero-point energies. For the deepest H's energy against the enthalpy of solution in the bulk, in 14 cases (H), rev-vdW-DF2 was off by a mean 0.11 eV (24% of their mean size), and by 21% in the changes between them, which met our mark. The first figure is 42% in RPBE, 52% in BEEF-vdW and 23% in r²SCAN+rVV10. For the face's state against the deepest, beside the enthalpy of segregation, in 15 cases (C, S, Si and H), rev-vdW-DF2 was off by a mean 0.29 eV (23% of their mean size), and by 56% in the changes between them, which missed our mark. The first figure is 25% in RPBE, 25% in BEEF-vdW and 30% in r²SCAN+rVV10. Those on a lattice site were off by 0.70 eV (50%) and 0.75 eV (79%), against measurements that we had marked beforehand as weak.", "In random samples, the differences between a case's states and tops moved by a mean 0.01 eV (1% of their mean size) and at most 0.10 eV, in 174 cases, with two more k-points each way in rev-vdW-DF2. Lone atoms' formation energies then moved by a mean 0.01 eV (1% of their mean size) and at most 0.14 eV, in 171 cases. The Bader charges' grid wasn't tested.", "Our DFT code, a second code with its own datasets, differed on the energies between states and tops by a mean 0.02 eV (1% of their mean size) and at most 0.14 eV, in 122 cases, and in r²SCAN+rVV10 by a mean 0.02 eV (1% of their mean size) and at most 0.15 eV, in 122 cases. It didn't repeat the formation energies.", "On lattice sites, a larger slab moved those differences in rev-vdW-DF2 by a mean 0.11 eV (13% of their mean size) and at most 0.53 eV, in 18 cases, and the formation energies by a mean 0.09 eV (5% of their mean size) and at most 0.59 eV, in 20 cases.", "Between the atoms, a larger slab moved those differences in rev-vdW-DF2 by a mean 0.08 eV (4% of their mean size) and at most 0.37 eV, in 9 cases, and the formation energies by a mean 0.05 eV (4% of their mean size) and at most 0.20 eV, in 9 cases.", "With three times the starts, on the same potential, 1 of 119 states and 1 of 15 tops were new or over 0.05 eV lower."], "sites": [{"site_under_the_outermost_atoms_Å": 0.0, "the_guest_lies": "in the site", "formation_energy_eV": {"rev-vdW-DF2": 1.41, "RPBE": 1.24, "BEEF-vdW": 1.23, "r²SCAN+rVV10": 1.55, "range": "0.32 eV, 24% of their mean size", "signs": "agree"}, "energy_over_that_at_4.2_Å_eV": {"rev-vdW-DF2": -0.84, "RPBE": -1.04, "BEEF-vdW": -1.06, "r²SCAN+rVV10": -0.94, "range": "0.22 eV, 23% of their mean size", "signs": "agree"}, "in_rev-vdW-DF2": {"move_off_the_site_Å": 0.3, "height_over_the_clean_face's_outermost_atoms_Å": 0.3, "nearest_neighbours_Å": {"Si": [2.66, 2.67, 3.18, 3.18], "Ru": [2.71, 2.71, 2.71, 2.71, 2.9, 2.9]}, "bader_charge_e": -0.25, "largest_move_of_a_film_atom_Å": 0.29, "it_and_its_neighbours_Å": "Pd 0.00 0.00 0.30; Si -0.91 2.49 0.06; Si 0.91 -2.49 0.06; Ru -1.58 -2.14 -0.20; Ru 1.58 2.14 -0.20; Ru -2.59 0.64 -0.19; Ru 2.59 -0.64 -0.19; Ru -0.49 1.38 -2.20; Ru 0.49 -1.38 -2.20; Si 1.96 0.69 -2.10; Si -1.96 -0.69 -2.10"}}, {"site_under_the_outermost_atoms_Å": 2.1, "the_guest_lies": "in the site", "formation_energy_eV": {"rev-vdW-DF2": 2.13, "RPBE": 2.18, "BEEF-vdW": 2.22, "r²SCAN+rVV10": 2.38, "range": "0.25 eV, 11% of their mean size", "signs": "agree"}, "energy_over_that_at_4.2_Å_eV": {"rev-vdW-DF2": -0.12, "RPBE": -0.1, "BEEF-vdW": -0.08, "r²SCAN+rVV10": -0.11, "range": "0.04 eV, 39% of their mean size", "signs": "agree"}, "in_rev-vdW-DF2": {"move_off_the_site_Å": 0.0, "height_over_the_clean_face's_outermost_atoms_Å": -2.1, "nearest_neighbours_Å": {"Ru": [2.54, 2.54, 2.61, 2.61, 2.61, 2.61, 2.64, 2.64], "Si": [2.89, 2.89, 2.91, 2.91, 2.91, 2.91]}, "bader_charge_e": -0.2, "largest_move_of_a_film_atom_Å": 0.12, "it_and_its_neighbours_Å": "Pd 0.00 0.00 -2.10; Ru -0.51 1.46 -0.09; Ru 0.51 -1.46 -0.09; Ru 1.50 2.14 -2.20; Ru -2.51 0.72 -2.20; Ru -1.50 -2.14 -2.20; Ru 2.51 -0.72 -2.20; Ru 0.50 -1.41 -4.28; Ru -0.50 1.41 -4.28; Si 1.93 0.67 -0.05; Si -1.93 -0.68 -0.05; Si -0.97 2.74 -2.09; Si 0.97 -2.74 -2.09; Si -1.93 -0.68 -4.17; Si 1.93 0.68 -4.17"}}, {"site_under_the_outermost_atoms_Å": 4.2, "the_guest_lies": "in the site", "formation_energy_eV": {"rev-vdW-DF2": 2.25, "RPBE": 2.28, "BEEF-vdW": 2.3, "r²SCAN+rVV10": 2.49, "range": "0.24 eV, 10% of their mean size", "signs": "agree"}, "in_rev-vdW-DF2": {"move_off_the_site_Å": 0.01, "height_over_the_clean_face's_outermost_atoms_Å": -4.22, "nearest_neighbours_Å": {"Ru": [2.58, 2.58, 2.61, 2.61, 2.62, 2.62, 2.62, 2.62], "Si": [2.89, 2.89, 2.9, 2.9, 2.95, 2.95]}, "bader_charge_e": -0.22, "largest_move_of_a_film_atom_Å": 0.1, "it_and_its_neighbours_Å": "Pd 0.00 0.00 -4.22; Ru -0.49 1.43 -2.13; Ru 0.49 -1.43 -2.13; Ru 0.50 -1.41 -6.36; Ru -0.50 1.42 -6.36; Ru 2.52 -0.70 -4.22; Ru -2.52 0.70 -4.22; Ru -1.52 -2.13 -4.22; Ru 1.52 2.13 -4.22; Si 1.93 0.68 -6.26; Si -1.93 -0.68 -6.26; Si 0.97 -2.74 -4.20; Si -0.97 2.74 -4.20; Si -1.93 -0.68 -2.10; Si 1.94 0.68 -2.10"}}], "run_times": ["rev-vdW-DF2 single points on a crystal at several volumes in VASP, 3 runs (1 to 2 atoms): 370 to 395 s each on 16 vCPUs (AMD EPYC).", "RPBE single points on a crystal at several volumes in VASP, 3 runs (1 to 2 atoms): 23 to 31 s each on 16 vCPUs (AMD EPYC).", "BEEF-vdW single points on a crystal at several volumes in VASP, 3 runs (1 to 2 atoms): 225 to 431 s each on 16 vCPUs (AMD EPYC, Intel Xeon).", "r²SCAN+rVV10 single points on a crystal at several volumes in VASP, 3 runs (1 to 2 atoms): 84 to 367 s each on 16 vCPUs (AMD EPYC).", "a search with the learned potential PET-MAD, 4 runs (72 atoms): 49 to 72 s each on 16 vCPUs (AMD EPYC).", "rev-vdW-DF2 relaxation of a slab in VASP, with the learned potential PET-MAD choosing the steps, 5 runs (72 atoms): 971 to 2,228 s each on 16 vCPUs (AMD EPYC, Intel Xeon).", "rev-vdW-DF2 single point on a slab in VASP, with Bader's charges by critic2, 4 runs (72 atoms): 577 to 1,057 s each on 16 vCPUs (AMD EPYC, Intel Xeon).", "RPBE, BEEF-vdW and r²SCAN+rVV10 single points on a slab in VASP, 4 runs (72 atoms): 2,927 to 7,040 s each on 16 vCPUs (AMD EPYC, Intel Xeon).", "rev-vdW-DF2 test for spin in VASP, 4 runs (72 atoms): 1,425 to 4,299 s each on 16 vCPUs (AMD EPYC)."]}